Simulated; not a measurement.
{"formula": "RhCu", "space_group": "R-3m", "property": "relaxed structure and formation energy", "method": {"name": "r²SCAN", "program": "dft", "known_error": "On alloys and other crystals with few anions or none in our tests, it missed measured formation enthalpies by 0.05 eV per atom and volumes by 1.5% on average. Its competing phases and elements may have used any of our builds. Put on one zero, their energies agreed within 0.13 meV per atom in nine of ten, but about one magnetic run in fifty ended in another state."}, "notes": ["A learned potential took the relaxation's first steps, and DFT finished it. No distortion of lower symmetry was looked for, except any that an order of spins or orbitals brings, so the crystal may be unstable against one.", "The hull is built from a list of measured and predicted phases of these elements, in the same method. Most of those were relaxed by a learned potential and then loosely by DFT, which in a few left the potential's cell as it was.", "In our tests the cohesive energies of 22 transition metals missed by 0.4 eV per atom on average, and a compound carries its elements' errors in proportion.", "The states at the Fermi level are averaged over about 0.1 eV.", "The formation energy is relative to fcc Rh and fcc Cu.", "The relaxed crystal is itself among the listed phases, one from the Materials Project.", "The calculation leaves out spin–orbit coupling, which is strong on Rh, and can change or remove the moments, and with them the order and any gap."], "caution": "Some of these results are doubtful; see the notes after them.", "structure": {"cell": {"a": 2.646, "c": 12.688}, "sites": [["Rh", "3a", 0, 0, 0], ["Cu", "3b", 0, 0, 0.5]], "relaxed_in": "r²SCAN", "before_relaxation": {"source": "a calculated one from the Materials Project", "space_group": "R-3m", "cell": {"a": 2.651, "c": 12.694}, "sites": [["Rh", "3a", 0, 0, 0], ["Cu", "3b", 0, 0, 0.5]]}}, "values": {"formation_energy_eV_per_atom": 0.062, "energy_above_hull_meV_per_atom": 62, "cohesive_energy_eV_per_atom": 4.61, "band_gap_eV": 0.0, "states_at_fermi_level_per_eV_per_atom": 1.13, "unenhanced_sommerfeld_coefficient_mJ_per_K2_per_mol_of_atoms": 2.67, "density_g_per_cm3": 10.78, "volume_Å3_per_atom": 12.82, "magnetic_order": "ferromagnetic", "kind_of_order_is_decided_in_this_method": false, "net_moment_μB_per_formula_unit": 0.38, "dimensions_of_bonding": 3, "is_polar": false, "nearest_neighbours_Å": {"Rh–Cu": 2.61}, "neighbours": {"Rh": "6 Cu at 2.61 Å and 6 Rh at 2.65 Å [cuboctahedron]", "Cu": "6 Rh at 2.61 Å and 6 Cu at 2.65 Å [cuboctahedron]"}, "lowest_mixture_of_other_formulas": [{"formula": "Cu", "share_of_atoms": 0.5}, {"formula": "Rh", "share_of_atoms": 0.5}], "energy_above_that_mixture_meV_per_atom": 62}, "notes_on_the_results": {"notes": ["Another structure of this formula, one from Alexandria in space group P4/nmm, lies 27 meV per atom below the crystal. That structure has a formation energy of 0.035 eV per atom and 12.7 Å³ per atom, and is listed with 4 atoms in its primitive cell. On its own mesh of k-points, that structure's gap is zero in r²SCAN.", "The magnetic order is undecided, since the lowest states are too close to rank with confidence. DFT often gives a metal weak moments that the real one lacks, so this one's may not be real."]}, "run_times": {"relaxation_and_ground_state": ["The learned potential PET-MAD, first guess at the structure, which DFT may not use (2 atoms): 12 s on 4 vCPUs (AMD EPYC).", "r²SCAN single point, 6 runs: from 6 s (2 atoms, 432 k-points, spin-polarised) to 32 s (4 atoms, 1,458 k-points, spin-polarised, light settings) on 4 vCPUs, summing to 80 s.", "r²SCAN relaxation, 2 runs (2 atoms): 15 s (8,788 k-points, 6 steps) and 30 s (4,000 k-points, spin-polarised, 5 steps) on 4 vCPUs.", "r²SCAN relaxation (2 atoms, 8,788 k-points, spin-polarised, 5 steps): 21 s on 16 vCPUs (Intel Xeon).", "r²SCAN single point (4 atoms, 1,568 k-points, spin-polarised, light settings): 25 s on 16 vCPUs (Intel Xeon).", "r²SCAN single point with band energies (2 atoms, 8,788 k-points, bands at 836 k-points, spin-polarised): 48 s on 4 vCPUs (Intel Xeon).", "Together these used 25 vCPU-minutes."]}}